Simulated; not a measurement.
{"material": "amorphous P₀.₉Tb₀.₁O₂.₄ on GaN", "family": "amorphous insulators on GaN and silicon carbide", "design": {"channel": "GaN", "host": "P", "guest": "Tb", "share": 0.1, "nitrogen": 0}, "what": "one cell of amorphous P₀.₉Tb₀.₁O₂.₄", "formula": "Tb3O77P29", "method": "Quenched from the melt with the learned potential PET-MAD, which also gave the vibrations, and relaxed with its cell in r²SCAN (our DFT code). The gap with vibrations is from one snapshot, so its difference from the gap at rest is noisy. A gap is at Γ. It passes over one filled level for every 20 anions, and up to as many empty ones that are spread over fewer than ten atoms. The optical permittivity is from r²SCAN in VASP.", "check_against_measurements": {"summary": "Barriers for holes were compared with 18 photoemission values from three groups, mostly of simple oxides on GaN. A change of insulator within one group's values was 0.63 eV off, against 1.03 eV for predicting no change, but among the metal oxides alone it was hardly better than predicting no change. Barriers for electrons failed the same check (1.6 eV off, no better than no change), and oxynitrides, the interface's own dipole and the other properties are unchecked.", "properties": {"barrier for holes": {"bar": "missed, with an error in a change of 0.63 eV, where 0.5 was allowed and predicting no change gives 1.03", "least_change_taken_as_resolved": "0.65 eV"}}, "failed": {"barrier for electrons": "an error in a change of 1.63 eV, against a bar of 0.50 and 1.60 for predicting no change"}}, "known_limit": "Against 12 measured cases on GaN and SiC, ten of this method's conduction edges were within about 0.8 eV, as often high as low. MgO's was about 3 eV too low, and that of an oxide of Al and Ti 1.5 eV too high. So a change in the barrier for electrons between insulators was no better than predicting none. Where our DFT code holds a lanthanide's 4f shell in the core, it uses pslibrary's PAW files with an added f projector. That projector was set by agreement with VASP, so a repeat in VASP isn't wholly independent.", "caveats": ["The learned potential treated Tb as Y. DFT has Tb with its 4f shell in the core, so the edges leave out any 4f levels.", "By our own rule, a cell is partly crystallised if its cations' strongest Bragg peak is over half a perfect crystal's. Glassy ones have 0.15 to 0.4 of it, and some lie between.", "The hybrid's gaps of these glasses can miss those of real films by about 2 eV either way. Silica's is 9.9 eV against a measured 8.9 (Afanas'ev and Stesmans, 2000), and MgO's barriers on GaN are 2.3 eV for holes and 0.1 for electrons, against a measured 1.2 and 2.8 (Supardan and colleagues, 2019)."], "quench_ps": 13.8, "partly_crystallised": false, "density_g_cm3": 2.277, "optical_permittivity_zz": 2.049, "gap_ev": {"r2scan": 5.194, "hse06": 6.303, "dielectric_dependent_pbe0": 9.631, "dielectric_dependent_pbe0_with_vibrations": 8.938}, "cations": {"P": {"anions_around": 4.0, "median_bond_angstrom": 1.571}, "Tb": {"anions_around": 7.0, "median_bond_angstrom": 2.356}}, "largest_force_left_ev_angstrom": 0.05, "structure_from_learned_potential": {"lattice_angstrom": [[12.774, 0.0, 0.0], [0.0, 12.774, 0.0], [0.0, 0.0, 12.774]], "sites_fractional": [["O", 0.9842, 0.631, 0.6572], ["O", 0.0455, 0.701, 0.2222], ["O", 0.6315, 0.721, 0.6708], ["P", 0.8807, 0.1611, 0.2884], ["P", 0.9241, 0.9509, 0.2382], ["O", 0.8065, 0.4158, 0.1904], ["O", 0.1701, 0.0159, 0.6197], ["P", 0.1814, 0.0285, 0.501], ["P", 0.2043, 0.5047, 0.0048], ["O", 0.9442, 0.158, 0.8015], ["P", 0.5793, 0.6209, 0.6595], ["O", 0.5162, 0.6058, 0.02], ["O", 0.0434, 0.4668, 0.7532], ["P", 0.2374, 0.0565, 0.7267], ["P", 0.2222, 0.6723, 0.6615], ["P", 0.6737, 0.3181, 0.8272], ["O", 0.774, 0.1239, 0.2334], ["O", 0.8415, 0.6075, 0.142], ["P", 0.611, 0.6209, 0.3178], ["O", 0.7622, 0.0873, 0.7855], ["O", 0.3202, 0.7744, 0.3824], ["O", 0.6261, 0.7198, 0.3703], ["O", 0.5019, 0.1315, 0.0442], ["P", 0.0939, 0.8033, 0.2024], ["O", 0.5497, 0.6279, 0.2107], ["O", 0.7898, 0.4006, 0.5732], ["P", 0.3233, 0.1978, 0.4301], ["O", 0.713, 0.5553, 0.2876], ["O", 0.6585, 0.3618, 0.7149], ["O", 0.1819, 0.6322, 0.4001], ["O", 0.2598, 0.2878, 0.4945], ["O", 0.5153, 0.9326, 0.0163], ["O", 0.0705, 0.2875, 0.4194], ["O", 0.4343, 0.2017, 0.4113], ["P", 0.8339, 0.182, 0.7545], ["O", 0.2643, 0.6569, 0.1839], ["O", 0.6666, 0.5144, 0.1021], ["O", 0.6691, 0.8034, 0.0182], ["O", 0.0451, 0.2412, 0.6493], ["P", 0.0467, 0.5295, 0.6461], ["O", 0.2232, 0.9129, 0.4657], ["O", 0.6417, 0.0439, 0.9238], ["O", 0.4376, 0.4353, 0.5166], ["O", 0.1362, 0.7557, 0.6614], ["P", 0.7744, 0.0662, 0.1213], ["O", 0.2881, 0.6961, 0.5577], ["O", 0.2336, 0.4003, 0.7709], ["O", 0.5013, 0.6248, 0.5554], ["O", 0.0682, 0.6791, 0.8302], ["P", 0.7624, 0.5332, 0.1746], ["O", 0.6104, 0.2083, 0.82], ["O", 0.8683, 0.1728, 0.4014], ["P", 0.7378, 0.454, 0.664], ["O", 0.1945, 0.4521, 0.1083], ["O", 0.8917, 0.8993, 0.333], ["Tb", 0.9248, 0.3064, 0.5213], ["O", 0.2419, 0.2189, 0.3332], ["O", 0.1534, 0.843, 0.3019], ["O", 0.0186, 0.8991, 0.1757], ["O", 0.167, 0.5639, 0.633], ["O", 0.3756, 0.5959, 0.4135], ["O", 0.5531, 0.5325, 0.3859], ["P", 0.1304, 0.4049, 0.817], ["O", 0.7997, 0.4997, 0.7486], ["O", 0.9566, 0.8204, 0.7232], ["O", 0.1621, 0.6234, 0.022], ["O", 0.2957, 0.6643, 0.7495], ["O", 0.3041, 0.1443, 0.6968], ["P", 0.5684, 0.8293, 0.9728], ["P", 0.9038, 0.3845, 0.2614], ["P", 0.5417, 0.541, 0.1151], ["Tb", 0.4151, 0.6258, 0.8794], ["O", 0.5062, 0.7842, 0.8886], ["O", 0.3252, 0.7348, 0.0045], ["P", 0.4697, 0.5362, 0.4775], ["O", 0.9595, 0.0723, 0.2492], ["O", 0.7937, 0.2744, 0.8251], ["P", 0.2419, 0.7037, 0.0782], ["O", 0.2867, 0.0908, 0.4814], ["P", 0.5716, 0.0455, 0.0253], ["O", 0.48, 0.4511, 0.147], ["O", 0.5755, 0.0276, 0.7363], ["O", 0.5132, 0.5773, 0.7482], ["P", 0.026, 0.732, 0.7375], ["O", 0.9166, 0.2606, 0.2272], ["O", 0.3222, 0.9511, 0.2897], ["P", 0.6381, 0.0894, 0.8063], ["O", 0.203, 0.416, 0.3488], ["O", 0.2583, 0.9633, 0.7888], ["O", 0.8345, 0.2003, 0.641], ["O", 0.8743, 0.3889, 0.3732], ["O", 0.6587, 0.0234, 0.1137], ["O", 0.1275, 0.1123, 0.7844], ["O", 0.8126, 0.128, 0.0344], ["P", 0.284, 0.6703, 0.4376], ["O", 0.0158, 0.4601, 0.5596], ["O", 0.6509, 0.527, 0.6141], ["O", 0.0745, 0.2946, 0.838], ["P", 0.182, 0.3115, 0.3969], ["P", 0.2616, 0.8806, 0.3535], ["P", 0.0546, 0.2013, 0.7574], ["O", 0.1176, 0.4553, 0.9294], ["O", 0.8391, 0.9621, 0.1465], ["O", 0.0902, 0.0597, 0.4408], ["O", 0.6483, 0.3782, 0.9191], ["O", 0.9994, 0.44, 0.2257], ["O", 0.1668, 0.8052, 0.1033], ["O", 0.3071, 0.51, 0.9506], ["Tb", 0.1398, 0.5395, 0.249]]}, "structure_after_r2scan": {"lattice_angstrom": [[12.034, 0.382, 0.302], [0.382, 12.49, -0.146], [0.302, -0.146, 12.671]], "sites_fractional": [["O", 0.9827, 0.6107, 0.6299], ["O", 0.0479, 0.6851, 0.2367], ["O", 0.666, 0.7377, 0.6522], ["P", 0.8536, 0.1565, 0.296], ["P", 0.8863, 0.9355, 0.2513], ["O", 0.812, 0.4315, 0.2161], ["O", 0.1512, 0.0022, 0.6627], ["P", 0.1553, 0.0349, 0.5471], ["P", 0.2171, 0.5116, 0.9905], ["O", 0.9255, 0.1618, 0.8318], ["P", 0.6104, 0.64, 0.6333], ["O", 0.5521, 0.5877, 0.9801], ["O", 0.0414, 0.4599, 0.7468], ["P", 0.225, 0.0218, 0.772], ["P", 0.2281, 0.6633, 0.6541], ["P", 0.6233, 0.314, 0.7938], ["O", 0.741, 0.1339, 0.2409], ["O", 0.9248, 0.5561, 0.0987], ["P", 0.6428, 0.6676, 0.2641], ["O", 0.7452, 0.0769, 0.8126], ["O", 0.3057, 0.788, 0.3902], ["O", 0.6279, 0.7745, 0.3102], ["O", 0.426, 0.1384, 0.0929], ["P", 0.0801, 0.7941, 0.2156], ["O", 0.5773, 0.6479, 0.1628], ["O", 0.8378, 0.3887, 0.6207], ["P", 0.3364, 0.1822, 0.4787], ["O", 0.7684, 0.6292, 0.2283], ["O", 0.6409, 0.3632, 0.6847], ["O", 0.2019, 0.6172, 0.3975], ["O", 0.2594, 0.2892, 0.5135], ["O", 0.4881, 0.9631, 0.9918], ["O", 0.0909, 0.2666, 0.3984], ["O", 0.453, 0.1706, 0.4983], ["P", 0.8169, 0.172, 0.7693], ["O", 0.2824, 0.6466, 0.1828], ["O", 0.7214, 0.5226, 0.0683], ["O", 0.6822, 0.8887, 0.9363], ["O", 0.0495, 0.228, 0.6801], ["P", 0.0601, 0.5087, 0.6332], ["O", 0.1786, 0.9208, 0.4852], ["O", 0.5875, 0.1276, 0.9497], ["O", 0.5085, 0.4526, 0.4675], ["O", 0.1302, 0.7443, 0.6375], ["P", 0.7401, 0.0635, 0.1315], ["O", 0.311, 0.6781, 0.5527], ["O", 0.2342, 0.3639, 0.7727], ["O", 0.5501, 0.6487, 0.5188], ["O", 0.0369, 0.6839, 0.8076], ["P", 0.8159, 0.5368, 0.1452], ["O", 0.5796, 0.1913, 0.7649], ["O", 0.8419, 0.1676, 0.4111], ["P", 0.7441, 0.4529, 0.678], ["O", 0.2128, 0.4476, 0.0886], ["O", 0.8601, 0.8877, 0.3509], ["Tb", 0.9483, 0.2679, 0.5278], ["O", 0.2945, 0.1957, 0.3602], ["O", 0.1216, 0.8491, 0.3181], ["O", 0.9842, 0.875, 0.1798], ["O", 0.1849, 0.5474, 0.6325], ["O", 0.4139, 0.6189, 0.3853], ["O", 0.6121, 0.5715, 0.3405], ["P", 0.1263, 0.3993, 0.8202], ["O", 0.7539, 0.4956, 0.785], ["O", 0.9276, 0.811, 0.6745], ["O", 0.1698, 0.6321, 0.0235], ["O", 0.2924, 0.6691, 0.7484], ["O", 0.3208, 0.0828, 0.743], ["P", 0.5686, 0.8944, 0.9015], ["P", 0.9077, 0.3768, 0.2829], ["P", 0.5846, 0.5415, 0.0823], ["Tb", 0.4355, 0.6448, 0.8642], ["O", 0.5038, 0.8088, 0.8596], ["O", 0.3409, 0.7409, 0.0098], ["P", 0.5245, 0.561, 0.436], ["O", 0.9318, 0.0547, 0.2555], ["O", 0.7494, 0.2721, 0.8241], ["P", 0.2546, 0.704, 0.0839], ["O", 0.2695, 0.086, 0.5259], ["P", 0.5166, 0.0715, 0.045], ["O", 0.5352, 0.4516, 0.1331], ["O", 0.5613, 0.9916, 0.8057], ["O", 0.524, 0.6009, 0.7108], ["P", 0.0041, 0.725, 0.7057], ["O", 0.9042, 0.2518, 0.2374], ["O", 0.2848, 0.9718, 0.3114], ["P", 0.6151, 0.0945, 0.8321], ["O", 0.2369, 0.396, 0.3407], ["O", 0.2182, 0.9247, 0.8323], ["O", 0.833, 0.1693, 0.6544], ["O", 0.8745, 0.3788, 0.3965], ["O", 0.6141, 0.0422, 0.1242], ["O", 0.1258, 0.113, 0.8312], ["O", 0.7976, 0.1098, 0.0426], ["P", 0.3009, 0.6698, 0.4298], ["O", 0.0519, 0.4273, 0.5491], ["O", 0.6936, 0.5357, 0.5984], ["O", 0.0534, 0.3042, 0.8647], ["P", 0.2082, 0.297, 0.3959], ["P", 0.2286, 0.8924, 0.3705], ["P", 0.0461, 0.2, 0.7924], ["O", 0.1191, 0.476, 0.9198], ["O", 0.791, 0.9501, 0.1694], ["O", 0.055, 0.0916, 0.51], ["O", 0.5561, 0.3655, 0.8795], ["O", 0.0164, 0.4163, 0.2469], ["O", 0.1687, 0.8055, 0.123], ["O", 0.323, 0.5175, 0.9274], ["Tb", 0.1573, 0.5217, 0.2442]]}, "run_times": ["r²SCAN and HSE06 on the channel's crystal in our DFT code (4 atoms): 11 s on 16 vCPUs (Intel Xeon).", "melt, quench and vibrations of the glass with PET-MAD, 6 runs (109 atoms): 828 to 916 s each on 4 vCPUs (Intel Xeon).", "r²SCAN relaxation of the glass in our DFT code, 6 runs (109 atoms): 423 to 2,492 s each on 16 vCPUs (Intel Xeon).", "levels of the glass in our DFT code, once with HSE06 and twice with dielectric-dependent PBE0, 6 runs (109 atoms): 399 to 533 s each on 16 vCPUs (Intel Xeon).", "melt and quench of the insulator on the channel with PET-MAD, 10 runs (286 atoms): 1,171 to 1,795 s each on 16 vCPUs (AMD EPYC).", "r²SCAN relaxation of the stack in our DFT code, 10 runs (376 atoms): 745 to 2,177 s each on 16 vCPUs (Intel Xeon)."]}